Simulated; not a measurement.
{"formula": "V4GaC2As", "space_group": "P-6m2", "property": "Bader charges", "method": {"name": "r²SCAN, with Bader's analysis of the density", "program": "our DFT code", "known_error": "In our tests on over 100 crystals, our DFT code's and VASP's mean charges of an element differed by 0.01 e in the median, and by about 0.3 e at most, in perchlorates, where our DFT code's match a calculation with all the electrons."}, "notes": ["Sites are numbered by element in the order of the structure's list, and are given only where an element's atoms differ by 0.05 e or more.", "A Bader charge is not an oxidation state: in a salt it's usually smaller, and in an alloy it also counts how the atoms share the space.", "Our own script averages the atoms' charges, and gives any maximum of the density on a bond between two like atoms of a non-metal or metalloid to those atoms.", "Electrons between the atoms, as in an electride, count as an atom's unless the density has a maximum there."], "values": {"mean_charges_e": {"V": 1.28, "Ga": -0.64, "C": -1.79, "As": -0.92}, "charges_of_unlike_sites_e": {"V1": 1.33, "V2": 1.24}, "mean_basin_volumes_Å3": {"V": 9.0, "Ga": 18.6, "C": 11.0, "As": 17.7}}, "structure": {"cell": {"a": 3.014, "c": 11.996}, "sites": [["V", "2g", 0, 0, 0.3494], ["V", "2h", "1/3", "2/3", 0.1716], ["Ga", "1a", 0, 0, 0], ["C", "2i", "2/3", "1/3", 0.2578], ["As", "1d", "1/3", "2/3", 0.5]], "relaxed_in": "r²SCAN", "starting_structure": "a calculated one from the Open Quantum Materials Database"}, "ground_state": {"method": "r²SCAN", "program": "our DFT code", "energy_above_hull_meV_per_atom": 32, "magnetic_order": "none"}, "run_times": {"this_property": ["Our DFT code, r²SCAN single point with Bader charges (8 atoms, 1,280 k-points): 27 s on 4 vCPUs (AMD EPYC)."]}}